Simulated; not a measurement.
{"formula": "Y5Pt2O12", "space_group": "C2/m", "property": "plasma frequency and Fermi velocity", "method": {"name": "r²SCAN", "program": "The DFT code and BoltzTraP2 26.3.1", "known_error": "In our tests on 28 metals, its plasma frequencies missed the measured ones by 13% in the median and were mostly too high, most of all in the magnets Fe and FeSn, at 1.7 and 2.6 times the measured."}, "notes": ["BoltzTraP2 interpolated the bands from 632 irreducible k-points. The sums over the Fermi surface are at 300 K, without spin–orbit coupling. The plasma frequency is Drude's, unscreened. All electrons are taken to have one mean free path λ, which isn't calculated. Correlations that make electrons heavier are left out.", "These are the figures of the magnetic order that is given, and can change much with that order.", "The remaining notes are on the crystal's structure and ground state.", "Without a U, r²SCAN can turn an insulating oxide or halide with moments into a metal.", "r²SCAN can give a metal moments that are too large, or that the real one lacks, and can choose the wrong order."], "caution": "Some of these results are doubtful; see the notes after them.", "structure": {"cell": {"a": 12.388, "b": 5.925, "c": 7.18, "beta": 107.06}, "sites": [["Y", "2a", 0, 0, 0], ["Y", "4i", 0.2991, 0, 0.1391], ["Y", "4i", 0.3058, 0, 0.6666], ["Pt", "4h", 0, 0.2479, 0.5], ["O", "4i", 0.0003, 0, 0.3179], ["O", "4i", 0.4997, 0, 0.3128], ["O", "8j", 0.1514, 0.249, 0.0726], ["O", "8j", 0.1671, 0.2636, 0.5857]], "relaxed_in": "r²SCAN", "starting_structure": "a calculated one from the Alexandria database"}, "values": {"plasma_frequency_eV": 0.8, "rms_fermi_velocity_1e5_m_per_s": 1.07, "resistivity_times_mean_free_path_1e-16_ohm_m2": 86.4, "lowest_plasma_frequency_eV": 0.35, "highest_plasma_frequency_eV": 1.08, "resistivity_times_mean_free_path_along_best_axis_1e-16_ohm_m2": 52.4, "resistivity_times_mean_free_path_along_worst_axis_1e-16_ohm_m2": 357, "spin_polarisation_of_current_percent": -99}, "ground_state": {"method": "r²SCAN", "program": "dft", "energy_above_hull_meV_per_atom": 33, "magnetic_order": "ferromagnetic", "kind_of_order_is_decided_in_this_method": false}, "notes_on_the_results": {"notes": ["The plasma frequency is 1.08 eV along b, 0.81 at 2° from a and 0.35 at 2° from the normal to the ab plane, with a root mean square of 0.80.", "The resistivity times λ is 52.4 × 10⁻¹⁶ Ω m² along b, 77.8 along a and 357 normal to the ab plane, with a harmonic mean of 86.4.", "The mean plasma frequency is 0.04 eV for the majority spin and 0.80 eV for the minority spin, which add in squares. In these sums the two spins have 0.00 and 0.28 states per eV and atom. With one relaxation time, the current's spin polarisation is 99%, in favour of the minority spin.", "In this method it has few carriers, whose number rests on a slight overlap of the bands, so these figures are only rough.", "The remaining notes are on the crystal's structure and ground state.", "The magnetic order is undecided, since the lowest states are too close to rank with confidence.", "Spin–orbit coupling takes the ground state's density of states at the Fermi level from 0.29 to 0.42 per eV per atom."]}, "run_times": {"this_property": ["r²SCAN single point with band energies, 6 runs (19 atoms, 392 k-points, spin-polarised): from 37 s (bands at 88 k-points) to 60 s (bands at 320 k-points) on 16 vCPUs (AMD EPYC), summing to 5.0 min.", "BoltzTraP2, band interpolation and Boltzmann transport, 3 runs (19 atoms, 7 bands): from 2 s (88 irreducible k-points) to 3 s (632 irreducible k-points) on 4 vCPUs (AMD EPYC), summing to 8 s.", "Together these used 81 vCPU-minutes."]}}